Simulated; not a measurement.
{"formula": "In2Se3", "space_group": "P-3m1", "property": "point defect", "of": {"defect": "Se vacancy", "site": ["Se", "1a", 0, 0, 0]}, "method": {"name": "r²SCAN+rVV10 supercell at one k-point, searched from several starting structures in PBEsol, corrected for its size, and set against HSE06's band edges", "program": "VASP 6.6.1, with our DFT code for the band edges and the permittivity, and pydefect 0.10.1 for the correction", "known_error": "Seven anion vacancies' levels were 0.6 eV from measured ones on average; formation energies were 0.5 eV off for Schottky and Frenkel pairs, nearly all in halides, and a like calculation of neutral oxygen vacancies was 0.8 eV off."}, "notes": ["An element's sites are numbered in the order in which the structure lists them.", "The remaining notes are on the crystal's structure and ground state.", "A real form can lie above another if it is made at high pressure or temperature. DFT can also misrank two forms, as r²SCAN puts rutile above anatase, and hcp Co above bcc."], "caution": "Some of these results are doubtful; see the notes after them.", "values": {"stable_charges": null, "transition_levels": null, "formation_energy_with_fermi_level_at_valence_band_top_eV": null, "formation_energy_with_fermi_level_in_mid_gap_eV": null}, "structure": {"cell": {"a": 3.955, "c": 9.547}, "sites": [["In", "2d", "1/3", "2/3", 0.1947], ["Se", "1a", 0, 0, 0], ["Se", "2d", "1/3", "2/3", 0.6661]], "relaxed_in": "r²SCAN+rVV10", "starting_structure": "a calculated one from the Materials Project"}, "ground_state": {"method": "r²SCAN+rVV10", "program": "our DFT code", "energy_above_hull_meV_per_atom": 20, "magnetic_order": "none"}, "notes_on_the_results": {"notes": ["By its imaginary polar vibration the perfect crystal would distort at 0 K, and these numbers are for the undistorted form.", "Charges from +2 to 0 were calculated, in a supercell of 50 atoms whose images lie 10.5 Å apart. There, at one mean-value k-point, away from Γ, VASP relaxed twelve defect structures with PBEsol, and then, with r²SCAN+rVV10, the best at each charge that the defect held. A relaxation stops, often at its first step in the second functional, once it is predicted to gain under 4 meV more in the first or 8 meV in the second, and that gain is counted. One that runs out of steps may have up to 50 meV left. The size correction (after Kumagai and Oba) uses a static permittivity taken as 9 to over 200 by axis. In our DFT code's perturbation theory with r²SCAN a polar vibration is imaginary, at 75i cm⁻¹, so the crystal has no static permittivity of its own, and that vibration is taken as real and very soft. Each of two sites of Se had its own search through the charges. The numbers here are for the site Se1, on which the defect costs least in PBEsol at a charge of +2.", "The band edges are HSE06's, by our DFT code, 0.6 eV apart. Aligned by the mean electrostatic potential, HSE06's valence-band top lies 0.24 eV below r²SCAN+rVV10's, and its conduction-band bottom 0.11 eV above r²SCAN+rVV10's, whose gap is 0.26 eV with the supercell's settings. Unless it is said below, a deep level stays put while those edges move, so its depth changes by that edge's shift.", "The defect's levels aren't settled, since the perfect crystal itself gains by the distortion that the defect sets off.", "What follows is what came out all the same, and none of it is settled. Started from the distortion around one of the defect's states, the perfect supercell falls by 0.28 eV in PBEsol, and each state's energy may hold a gain of that kind. As the Fermi level rises through the gap, the defect's charge goes from +2 to +1, then 0. (+2/+1) is shallow: no deeper state of its electron was found, and a hydrogen-like model with a calculated band mass of 0.25 free-electron masses binds it by under 0.01 eV. (+1/0) is shallow: no deeper state of its electron was found, and a hydrogen-like model with a calculated band mass of 0.25 free-electron masses binds it by under 0.01 eV.", "At a charge of +2, its 6 nearest In (at first 2.94 Å away) move by up to 0.4 Å outwards.", "Formation energy, not settled: −0.62 eV with the Fermi level in mid-gap (−1.23 eV at the valence-band top and −0.02 eV at the conduction-band bottom), under the conditions of growth that favour the defect most, with a chemical potential, counted from the element at 0 K, of −0.28 eV for Se, in equilibrium with solid In₁₁Se₁₆ (structure by analogy). Under the conditions that favour it least, it costs 0.28 eV more. Where the energy is below zero, the defect would form until it had moved the Fermi level.", "No run was made at a negative charge, since the search stops where PBEsol shows no level of the defect's own for more electrons, so such a state isn't ruled out.", "The levels on the other site are only for information, and are from r²SCAN+rVV10's energies, counted from HSE06's valence-band top. On Se2 it costs 1.60 eV more in mid-gap, and has no level in the gap, though that isn't settled. On Se2 the levels aren't settled, since at a charge of +2 the whole cell rearranged. Started from the same rearrangement, the perfect supercell falls by 0.28 eV in PBEsol, so at the search's rough settings the crystal itself isn't stable. So a lower state on another site may have been missed.", "The remaining notes are on the crystal's structure and ground state.", "The crystal lies 20 meV per atom above another structure of this formula, one built by analogy with a form of In₂S₃, in space group I4_1/amd.", "In r²SCAN+rVV10, a gap as narrow as this crystal's is often half the real one, or less."]}, "run_times": {"this_property": ["Our DFT code, r²SCAN single point, 2 runs (5 atoms): 4 s (72 k-points) and 4 s (400 k-points) on 4 vCPUs (AMD EPYC).", "Our DFT code, r²SCAN single point with band energies, 4 runs (5 atoms): from 6 s (243 k-points, bands at 11 k-points) to 12 s (243 k-points, bands at 140 k-points) on 4 vCPUs (AMD EPYC), summing to 31 s.", "Our DFT code, HSE06 single point with band energies (5 atoms, 144 k-points, bands at 3 k-points): 38 s on 16 vCPUs (AMD EPYC).", "Our DFT code, r²SCAN DFPT Γ-point phonons, permittivity and Born charges with their ground state (5 atoms, 243 k-points, 243-point k-mesh for the density and further k-points of its own for the field's response): 43 s on 16 vCPUs (AMD EPYC).", "pydefect, finite-size charge corrections, 7 runs: 3 s each on 4 vCPUs, summing to 21 s.", "Its runs, timed or not, include those on the perfect crystal, and any on an element, but not those behind its hull of competing phases."]}}